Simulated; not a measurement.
{"title": "Selective deposition: binding and first reactions of Ta(NMe₂)₅ [pentakis(dimethylamido)tantalum] on amorphous Si₃N₄ with 4.3 NH₂ and 4.3 NH per nm²", "notation": "A star marks what is bound to the surface. NMe₂ is dimethylamido.", "series": [{"series": "Selective deposition: Ta(NMe₂)₅ [pentakis(dimethylamido)tantalum] on each surface", "what_changes": "the surface"}, {"series": "Selective deposition: each precursor on amorphous Si₃N₄ with 4.3 NH₂ and 4.3 NH per nm²", "what_changes": "the precursor"}], "method": {"slab": "The slab was cut from a glass that learned NEP potentials quenched from the melt, and that r²SCAN+rVV10 relaxed to zero stress. Its lower part is held, and the cut bonds there are capped with H. The learned PET-MAD-S 1.6 annealed both the glass and the slab's top, and r²SCAN+rVV10 then chose among several forms. For this record DFT relaxed all but the 39 held atoms of the slab's 105 (Si₃₁N₄₆H₂₈), in a periodic cell of 10.73 by 10.87 Å at 87° (1.16 nm²) that is 32.5 Å high.", "dft": "Plane-wave PAW DFT, with a cutoff of 510 eV (around which the plane waves fade out), the Γ point alone, Gaussian smearing of 0.01 eV and a dipole correction. Each gas is one molecule in a box, at the same cutoff. Structures were converged on r²SCAN+rVV10's own forces, to 0.03 eV/Å unless a doubt says otherwise, by our optimiser, in which a learned potential only chooses the next point. Each energy is then a single point with a search for lower electronic states, magnetic ones included. The values in HSE06-D3(BJ), optB88-vdW, rev-vdW-DF2 and ωB97M-V are such single points on r²SCAN+rVV10's structures, and not those methods' own minima or saddles.", "search_for_poses": "Poses of the whole molecule were proposed by the learned potential PET-MAD-S 1.6.0 and another learned potential, from 240 starts and by brief heating. DFT relaxed 7 of the lowest. The bound state is the lowest that stayed whole, of those and of the reactions' own starts, and a lower one may exist.", "search_for_reactions": "The sorts of reaction were chosen by rule, from the molecule's groups and the face's sites. Each was searched with the potential PET-MAD (PET-MAD-S 1.6, learned from r²SCAN without spin), with D3(BJ) added, from many docked starts at a few sites of each kind and from the lowest poses, by climbing from half-made bonds and by driving them. A second search with a learned potential proposed further paths. DFT followed the likeliest paths of the likeliest sorts, going by their tops and by how firmly their products are held. A product is its own path's, and a lower one may lie at another site. A saddle has a negative curvature in DFT, and was followed down on both sides. No barrier was searched for between the gas, the bound state and a path's own start. A lower path, or another reaction altogether, may exist.", "warnings": "The optimiser's points go through the program's interface for dynamics, which can warn of a trajectory's energy whenever the search jumps to an unrelated structure. A real change of electronic state at a given structure shows against its single point, and is then listed as a doubt.", "states": "All of these are r²SCAN+rVV10's, unless a key names another method. An atom's number is its place in the cell, and a bonded neighbour is any atom within about 1.3 times the sum of the covalent radii, which at a saddle can be a mere contact. Energies count from the surface before the step, with any arriving gas far away. An imaginary wavenumber is from DFT's curvature along a direction that the optimiser's model gave, so its size is a lower limit. A slab's gap and edges are those of the whole thin slab at its k-points, surface states and underside included, so they aren't the material's own. Where a molecule has no bound empty level, its LUMO is a state of its box. The dipole is the whole cell's, and is positive where its positive end is on top. Lists of vibrations hold the other atoms still, and so can give a smaller imaginary one. Positions are those of the molecule and the atoms that hold it, with the vacuum along +z."}, "known_errors": ["This method's transition states missed our check against measurements: r²SCAN+rVV10 put 18 of 19, mostly of small molecules on silicon and metals, lower against the gas than experiments do, and was off by 0.38 eV on average (76% of their mean size, or 3.7 decades in a rate at 250 °C), and rev-vdW-DF2 by 0.30 eV (59%). A second check judged r²SCAN+rVV10's mean errors by pass marks that we fixed beforehand. Its measurements are mostly of small molecules, and its desorptions mostly of weakly bound ones, near 200 K. The 55 free-energy barriers to desorption from metals were 22% off, mostly too high, which passes, but is no better than guessing one value for all (rev-vdW-DF2 was 30% off, mostly too low, and misses). Without Au and Ag r²SCAN+rVV10's error is 32%, which would miss. The 31 on bare oxides and graphite were 18% off, which passes (rev-vdW-DF2 was 29% off, and misses). The 20 prefactors of desorption were 1.5 decades off, mostly too high, which only just passes, but is no better than guessing one value for all. The 16 free-energy barriers to a first reaction on metals were 26% off, mostly too low, which misses (rev-vdW-DF2 was 26% off, mostly too low, and misses). The 14 free-energy barriers to a layer's decomposition on metals were 51% off, mostly too high, which misses, and is no better than guessing one value for all (rev-vdW-DF2 was 50% off, and misses). The worst was four times too high, in a perfect layer that left its fragments no free site, and 3 more layers gave no value. The 10 chances that a precursor reacts at a collision were 4.2 decades off, too high in 8, which misses, and is no better than guessing one value for all (rev-vdW-DF2 was 4.0 decades off, too high in 8, and misses). About half of those references are our estimates from the dose that saturates a face, whereas the calculation is for its best site. The 12 chances that H₂ or CH₄ reacts at a collision with a metal were 1.6 decades off, too high in 12, which passes (rev-vdW-DF2 was 1.0 decades off, too high in 10, and passes). The 43 full layers' densities were 27% off, which misses. On metals the outcome was right for 42 of 43 molecules that react on heating, and 18 of 27 that leave whole, which misses. Another 5 of its slowest cases hadn't ended. No rate was checked for a precursor of Mo, Ru or Hf, on a native oxide, or for any precursor on a layer.", "In r²SCAN+rVV10, 39 bound states moved by 0.02 eV on average (1% of the binding), and by 0.2 eV at most. The tops of 34 fastest reactions moved by 0.11 eV (11% of the barrier): four were lower by 0.1 to 0.5 eV, and three were higher, the worst by 0.8 and 1.2 eV. Once a slower reaction's top fell by 0.5 eV, which made it the fastest. Both searches share their potentials and their rules for sites, so they can miss the same path.", "Outside the rates, energies are electronic ones, extrapolated to no smearing, with no zero-point, thermal or entropy terms and no spin–orbit coupling. They hold for this slab and coverage, and the slab's size wasn't varied for this case.", "The face is one ideal slab, without steps, defects or impurities other than any that its description names, and it carries one such molecule in each cell.", "These are calculated steps on ideal slabs, and no forecast of whether or where a film grows, even where the methods agree. A rule that we built on such steps called 22 of 50 published cases of selective deposition rightly (44%), where always saying “no selectivity” gets 25.", "The Si₃N₄ slab isn't in its lowest form. The values here count from the slab as it was prepared, unless they say otherwise."], "doubts": ["This is one patch of 1.2 nm² of one glass, whose sites differ from each other and from other patches'. Its top has tetrahedra that share an edge, which may be unusually reactive."], "binding": {"value": {"quantity": "adsorption energy, which is negative where it binds. With its sign turned it's the barrier to desorption, if none lies in the way of adsorption", "eV": {"r²SCAN+rVV10": -1.04, "HSE06-D3(BJ)": -1.15, "optB88-vdW": -1.27, "rev-vdW-DF2": -0.88, "ωB97M-V": -1.2}, "agreement": "The slab's 5 methods with dispersion agree on the sign, and span 0.39 eV, or 38% of r²SCAN+rVV10's value."}, "relaxed_poses_above_the_lowest_in_r²SCAN+rVV10_eV": "0.00, 0.00, 0.01, 0.01, 0.02, 0.05, 0.06. These are the relaxations' own energies, before any search for a lower magnetic state.", "held_by": "1 hydrogen bond between its N and the face's H", "shortest_distances_Å": {"its N to the face's H": 2.37}, "states": {"the surface alone": {"bonded_neighbours_Å": {"N100": "H102 1.01, H101 1.01, Si64 1.74", "H102": "N100 1.01"}, "bader_charges_e": {"N100": -1.54, "H102": 0.38}, "gap_eV": {"r²SCAN+rVV10": 3.77, "HSE06-D3(BJ)": 4.4}, "band_edges_from_the_vacuum_eV": {"r²SCAN+rVV10": {"highest_filled": -4.53, "lowest_empty": -0.76}, "HSE06-D3(BJ)": {"highest_filled": -5.15, "lowest_empty": -0.75}}, "dipole_e_Å": 0.48}, "the free molecule": {"bonded_neighbours_Å": {"Ta106": "N135 1.98, N108 2.03, N144 2.03, N117 2.04, N126 2.04"}, "bader_charges_e": {"Ta106": 2.64}, "homo_lumo_gap_eV": {"r²SCAN+rVV10": 3.62, "HSE06-D3(BJ)": 4.46}}, "the bound molecule": {"bonded_neighbours_Å": {"N100": "H101 1.02, H102 1.02, Si64 1.74", "H102": "N100 1.02", "Ta106": "N135 1.98, N144 2.03, N108 2.04, N117 2.04, N126 2.06"}, "bader_charges_e": {"N100": -1.56, "H102": 0.38, "Ta106": 2.65, "sum over the atoms from the gas": -0.01}, "gap_eV": {"r²SCAN+rVV10": 3.4, "HSE06-D3(BJ)": 4.18}, "dipole_e_Å": 0.51}}, "vibrations": {"method": "r²SCAN+rVV10, harmonic, with imaginary wavenumbers written as negative", "moving_atoms": "C10H30N5Ta", "zero_point_energy_less_the_reactants_eV": 0.03, "wavenumbers_per_cm": [3118, 3117, 3117, 3114, 3105, 3098, 3096, 3088, 3087, 3081, 2988, 2982, 2979, 2970, 2965, 2962, 2961, 2958, 2953, 2948, 2942, 2941, 2931, 2926, 2925, 2925, 2921, 2919, 2915, 2913, 1510, 1506, 1505, 1503, 1501, 1492, 1489, 1488, 1486, 1485, 1484, 1479, 1478, 1474, 1471, 1470, 1466, 1463, 1463, 1460, 1450, 1444, 1441, 1440, 1433, 1423, 1418, 1416, 1414, 1406, 1280, 1271, 1262, 1261, 1254, 1171, 1161, 1161, 1156, 1153, 1151, 1148, 1145, 1142, 1138, 1104, 1101, 1099, 1092, 1089, 1071, 1071, 1066, 1058, 1057, 999, 978, 964, 960, 958, 552, 543, 531, 528, 528, 380, 377, 374, 369, 342, 336, 334, 322, 317, 308, 298, 294, 279, 273, 268, 261, 260, 244, 239, 237, 224, 223, 213, 207, 186, 176, 170, 161, 149, 129, 128, 119, 113, 103, 96, 89, 52, 50, 35, 33, 25, 21, 14]}, "positions_Å": "Si64 18.64 7.51 12.54; N100 17.70 7.59 14.00; H101 16.88 6.98 14.00; H102 18.23 7.33 14.83; Ta106 17.06 8.22 17.33; C107 19.00 10.45 17.91; N108 18.79 9.27 17.08; C109 19.87 9.15 16.14; H110 19.13 11.36 17.30; H111 18.15 10.62 18.58; H112 19.90 10.33 18.52; H113 19.83 8.20 15.60; H114 20.85 9.19 16.65; H115 19.88 9.95 15.39; C116 14.64 10.07 16.94; N117 16.07 9.90 16.72; C118 16.56 11.02 15.95; H119 14.45 10.98 17.53; H120 14.22 9.22 17.48; H121 14.09 10.18 15.99; H122 17.61 10.89 15.69; H123 16.47 11.97 16.51; H124 15.98 11.15 15.03; C125 17.88 5.30 16.32; N126 18.19 6.51 17.05; C127 19.52 6.37 17.63; H128 16.93 5.39 15.79; H129 17.81 4.43 16.99; H130 18.66 5.06 15.58; H131 19.54 5.51 18.32; H132 19.80 7.26 18.18; H133 20.28 6.18 16.86; C134 16.13 9.31 20.03; N135 16.77 8.23 19.29; C136 17.17 7.16 20.18; H137 15.84 10.12 19.36; H138 16.81 9.71 20.79; H139 15.23 8.94 20.54; H140 16.30 6.75 20.71; H141 17.65 6.35 19.62; H142 17.88 7.52 20.94; C143 14.72 7.31 15.42; N144 15.47 7.15 16.64; C145 14.97 6.01 17.39; H146 15.02 8.22 14.90; H147 14.83 6.46 14.73; H148 13.64 7.38 15.63; H149 13.95 6.19 17.73; H150 14.95 5.09 16.77; H151 15.59 5.81 18.26"}, "reactions": [{"sort": "exchange of its NMe₂ with the face's N–H", "equation": "N–H* + Ta(NMe₂)₅ → N–Ta(NMe₂)₄* + HNMe₂", "reacting_bonds": {"where_the_path's_search_began": "at an NH₂ bonded to one Si, with that group's own hydrogen", "bonds_to_form": ["H102–N117", "Ta106–N100"], "bonds_to_break": ["N100–H102"], "bonds_free_to_break_or_stay": ["Ta106–N117"]}, "outcome": "One saddle was found on the path. The product has a lower form, which a learned potential found and DFT relaxed, and the way to it wasn't calculated.", "values": [{"quantity": "barrier, from the bound molecule to the highest saddle", "eV": {"r²SCAN+rVV10": 0.65, "HSE06-D3(BJ)": 0.64, "optB88-vdW": 0.65, "rev-vdW-DF2": 0.65, "ωB97M-V": 0.71}, "agreement": "The slab's 5 methods with dispersion span 0.07 eV, or 11% of r²SCAN+rVV10's value."}, {"quantity": "energy of the highest saddle, from the reactants apart", "eV": {"r²SCAN+rVV10": -0.4, "HSE06-D3(BJ)": -0.52, "optB88-vdW": -0.62, "rev-vdW-DF2": -0.23, "ωB97M-V": -0.49}, "agreement": "The slab's 5 methods with dispersion agree on the sign, and span 0.39 eV, or 98% of r²SCAN+rVV10's value."}, {"quantity": "reaction energy with all the products on the surface, from the reactants apart", "eV": {"r²SCAN+rVV10": -1.17, "HSE06-D3(BJ)": -1.32, "optB88-vdW": -1.38, "rev-vdW-DF2": -0.93, "ωB97M-V": -1.44}, "agreement": "The slab's 5 methods with dispersion agree on the sign, and span 0.51 eV, or 44% of r²SCAN+rVV10's value."}, {"quantity": "reaction energy with the by-product in the gas, from the reactants apart", "eV": {"r²SCAN+rVV10": -0.52, "HSE06-D3(BJ)": -0.79, "optB88-vdW": -0.68, "rev-vdW-DF2": -0.4, "ωB97M-V": -0.73}, "agreement": "The slab's 5 methods with dispersion agree on the sign, and span 0.39 eV, or 75% of r²SCAN+rVV10's value."}, {"quantity": "the same, with the product in its settled form", "eV": {"r²SCAN+rVV10": -0.69, "HSE06-D3(BJ)": -0.96, "optB88-vdW": -0.88, "rev-vdW-DF2": -0.58, "ωB97M-V": -0.88}, "agreement": "The slab's 5 methods with dispersion agree on the sign, and span 0.38 eV, or 55% of r²SCAN+rVV10's value."}, {"quantity": "desorption energy of the by-product, which includes the surface's relaxation afterwards, with no barrier searched for", "eV": {"r²SCAN+rVV10": 0.65, "HSE06-D3(BJ)": 0.53, "optB88-vdW": 0.7, "rev-vdW-DF2": 0.53, "ωB97M-V": 0.71}, "agreement": "The slab's 5 methods with dispersion agree on the sign, and span 0.18 eV, or 28% of r²SCAN+rVV10's value."}], "states": [{"state": "the path's start", "is": "a minimum", "energy_eV": -1.04, "lengths_Å": {"H102–N117": 2.43, "Ta106–N100": 3.39, "N100–H102": 1.02, "Ta106–N117": 2.06}, "bonded_neighbours_Å": {"N100": "H101 1.02, H102 1.02, Si64 1.74", "H102": "N100 1.02", "Ta106": "N135 1.98, N144 2.03, N126 2.04, N108 2.04, N117 2.06", "N117": "C118 1.45, C116 1.46, Ta106 2.06"}, "bader_charges_e": {"N100": -1.56, "H102": 0.38, "Ta106": 2.65, "N117": -1.22, "sum over the atoms from the gas": -0.01}, "gap_eV": {"r²SCAN+rVV10": 3.37, "HSE06-D3(BJ)": 4.22}, "dipole_e_Å": 0.47}, {"state": "the saddle", "is": "a saddle", "energy_eV": -0.4, "lengths_Å": {"H102–N117": 1.35, "Ta106–N100": 2.55, "N100–H102": 1.27, "Ta106–N117": 2.25}, "angles_deg": {"N100–H102–N117": 155, "Ta106–N117–H102": 75, "H102–N100–Ta106": 65, "N117–Ta106–N100": 64}, "imaginary_wavenumber_per_cm": 1130, "bonded_neighbours_Å": {"N100": "H101 1.02, H102 1.27, Si64 1.75, Ta106 2.55", "H102": "N100 1.27, N117 1.35", "Ta106": "N135 1.98, N126 2.03, N144 2.04, N108 2.06, N117 2.25, N100 2.55", "N117": "H102 1.35, C116 1.46, C118 1.46, Ta106 2.25"}, "bader_charges_e": {"N100": -1.72, "H102": 0.47, "Ta106": 2.69, "N117": -1.22}, "gap_eV": {"r²SCAN+rVV10": 2.8, "HSE06-D3(BJ)": 3.72}, "dipole_e_Å": 0.54}, {"state": "the path's end", "is": "a minimum", "energy_eV": -1.17, "lengths_Å": {"H102–N117": 1.02, "Ta106–N100": 2.16, "N100–H102": 2.3, "Ta106–N117": 2.58}, "bonded_neighbours_Å": {"N100": "H101 1.03, Si64 1.73, Ta106 2.16", "H102": "N117 1.02", "Ta106": "N126 2.01, N135 2.04, N144 2.04, N108 2.06, N100 2.16, N117 2.58", "N117": "H102 1.02, C118 1.47, C116 1.47, Ta106 2.58"}, "bader_charges_e": {"N100": -1.77, "H102": 0.39, "Ta106": 2.71, "N117": -1.09}, "gap_eV": {"r²SCAN+rVV10": 2.91, "HSE06-D3(BJ)": 3.81}, "dipole_e_Å": 0.47}, {"state": "the surface after the step", "is": "a minimum", "lengths_Å": {"Ta106–N100": 2.1}, "bonded_neighbours_Å": {"N100": "H101 1.02, Si64 1.74, Ta106 2.10", "Ta106": "N126 1.98, N144 2.02, N135 2.02, N108 2.03, N100 2.10"}, "bader_charges_e": {"N100": -1.75, "Ta106": 2.65}, "gap_eV": {"r²SCAN+rVV10": 3.25, "HSE06-D3(BJ)": 4.21}, "band_edges_from_the_vacuum_eV": {"r²SCAN+rVV10": {"highest_filled": -4.48, "lowest_empty": -1.23}, "HSE06-D3(BJ)": {"highest_filled": -5.12, "lowest_empty": -0.9}}, "dipole_e_Å": 0.53}, {"state": "the leaving gas", "is": "a molecule of C₂H₇N", "lengths_Å": {"H102–N117": 1.01}, "bonded_neighbours_Å": {"H102": "N117 1.01", "N117": "H102 1.01, C116 1.45, C118 1.45"}, "bader_charges_e": {"H102": 0.34, "N117": -1.03}, "homo_lumo_gap_eV": {"r²SCAN+rVV10": 5.15, "HSE06-D3(BJ)": 5.6}}, {"state": "the settled product", "bonded_neighbours_Å": {"N100": "H101 1.03, Si64 1.73, Ta106 2.01", "Ta106": "N100 2.01, N144 2.02, N135 2.02, N108 2.03, N126 2.05"}, "bader_charges_e": {"N100": -1.73, "Ta106": 2.65}, "gap_eV": {"r²SCAN+rVV10": 3.51, "HSE06-D3(BJ)": 4.38}, "dipole_e_Å": 0.4}], "vibrations_at_its_top": {"method": "r²SCAN+rVV10, harmonic, with imaginary wavenumbers written as negative", "moving_atoms": "C10H32N6Ta", "zero_point_energy_less_the_reactants_eV": -0.02, "wavenumbers_per_cm": [3431, 3157, 3136, 3132, 3127, 3126, 3124, 3116, 3111, 3102, 3097, 3026, 3010, 2999, 2990, 2981, 2978, 2972, 2971, 2960, 2954, 2953, 2949, 2945, 2942, 2939, 2937, 2937, 2931, 2925, 2896, 1656, 1526, 1514, 1510, 1506, 1503, 1502, 1497, 1494, 1490, 1489, 1488, 1484, 1482, 1481, 1479, 1476, 1475, 1470, 1470, 1465, 1455, 1452, 1449, 1443, 1437, 1433, 1424, 1422, 1416, 1409, 1406, 1278, 1263, 1253, 1253, 1250, 1171, 1165, 1162, 1157, 1153, 1145, 1143, 1140, 1134, 1132, 1104, 1100, 1096, 1088, 1082, 1070, 1067, 1063, 1059, 1047, 1032, 997, 974, 968, 961, 952, 701, 646, 551, 544, 536, 527, 513, 475, 403, 397, 380, 351, 347, 341, 331, 327, 325, 318, 310, 308, 298, 295, 289, 285, 271, 258, 254, 241, 238, 229, 210, 205, 198, 192, 183, 174, 170, 154, 145, 132, 121, 116, 114, 107, 87, 70, 62, 55, 47, 36, 31, 22, -1122]}, "positions_Å": {"the saddle": "Si64 7.89 7.54 12.61; N100 7.04 7.55 14.13; H101 6.23 6.94 14.01; H102 7.69 6.90 15.01; Ta106 6.52 8.15 16.56; C107 4.52 5.79 17.17; N108 4.94 6.86 16.29; C109 4.08 6.87 15.12; H110 4.52 4.81 16.67; H111 5.17 5.73 18.04; H112 3.48 5.96 17.51; H113 4.23 7.77 14.53; H114 3.02 6.83 15.40; H115 4.26 6.00 14.46; C116 9.39 6.47 16.59; N117 7.97 6.45 16.25; C118 7.49 5.08 16.34; H119 9.57 5.98 17.56; H120 9.76 7.49 16.66; H121 9.98 5.93 15.84; H122 8.22 4.39 15.90; H123 6.56 4.97 15.79; H124 7.32 4.77 17.38; C125 5.57 11.03 15.84; N126 5.22 9.68 16.27; C127 3.78 9.66 16.51; H128 6.62 11.11 15.59; H129 5.35 11.76 16.64; H130 4.97 11.33 14.97; H131 3.52 10.38 17.29; H132 3.45 8.67 16.83; H133 3.22 9.94 15.61; C134 7.58 7.58 19.33; N135 6.43 7.94 18.52; C136 5.27 8.20 19.34; H137 8.48 7.54 18.73; H138 7.43 6.60 19.81; H139 7.73 8.32 20.13; H140 5.43 9.08 19.98; H141 4.39 8.38 18.73; H142 5.06 7.35 20.01; C143 8.15 10.44 17.67; N144 8.09 9.45 16.60; C145 9.21 9.64 15.72; H146 7.30 10.37 18.34; H147 9.08 10.32 18.26; H148 8.18 11.46 17.26; H149 9.22 10.65 15.27; H150 10.17 9.55 16.24; H151 9.20 8.92 14.90", "the surface after the step": "Si64 7.88 7.54 12.63; N100 7.00 7.49 14.13; H101 6.57 6.56 14.08; Ta106 6.42 8.10 16.05; C107 5.43 5.17 16.70; N108 5.23 6.45 16.06; C109 4.19 6.36 15.06; H110 5.68 4.40 15.97; H111 6.24 5.23 17.43; H112 4.52 4.84 17.22; H113 4.03 7.30 14.54; H114 3.24 6.07 15.53; H115 4.42 5.60 14.29; C125 5.24 10.92 15.77; N126 5.01 9.50 16.05; C127 3.65 9.31 16.55; H128 6.22 11.07 15.33; H129 5.18 11.51 16.70; H130 4.48 11.29 15.08; H131 3.50 9.89 17.47; H132 3.46 8.26 16.77; H133 2.92 9.66 15.81; C134 8.15 7.39 18.54; N135 6.84 7.60 17.97; C136 5.82 7.34 18.96; H137 8.94 7.63 17.82; H138 8.29 6.34 18.85; H139 8.30 8.00 19.44; H140 5.91 8.04 19.80; H141 4.82 7.46 18.53; H142 5.89 6.33 19.37; C143 8.07 10.33 17.13; N144 8.05 9.29 16.11; C145 9.38 9.10 15.60; H146 7.11 10.43 17.62; H147 8.82 10.10 17.90; H148 8.34 11.30 16.69; H149 9.74 9.97 15.03; H150 10.11 8.95 16.41; H151 9.41 8.23 14.95"}}], "rates": {"about": "Rates are by transition-state theory, from each named method's energies on r²SCAN+rVV10's structures, with a value for each temperature. The spread is the range of the methods' logarithms. rev-vdW-DF2 and optB88-vdW are close kin, so their agreement shows little. Gases are ideal, with their translation, rigid rotation, symmetry number and spin. Calculated vibrations are r²SCAN+rVV10's harmonic ones, of the whole molecule and of the surface's light atoms that it engages. A small imaginary one counts as real, and any under 50 cm⁻¹ is raised to that. Every site is taken to cover 0.2 nm², to match the calculated one, to ignore its neighbours and to trap each molecule that strikes it while it's empty. Desorption follows from that by detailed balance. “At once” marks a constant over kT/h, about 10¹³ s⁻¹, where this theory fails and no spread is given. A reaction's rate is how fast an unreacted site is converted for good, if that were its only reaction. A product can fall back until its by-product leaves, or until a further step uses it up, which is assumed to take a second. Only the time that a site spends unreacted is counted, so a rate can exceed that step's. The rate includes the wait for a molecule, so it can't exceed the collisions, and methods that all reach that limit may still differ on the barrier. Tunnelling, other conformers and a weakly bound molecule's free gliding are left out, so the spread isn't the whole error. These are single steps on an ideal face, and not rates of growth.", "celsius": [150, 250, 350, 450], "gas_pressure_Pa": 10, "log10_collisions_with_a_site_per_second": [4.1, 4.1, 4.0, 4.0], "the_whole_molecule": {"vibrations": "calculated", "entropy_of_adsorption_J_per_mol_K_at_250_C_and_1_bar": -214, "desorption": {"log10_prefactor_per_second_at_250_C": 19.0, "arrhenius_activation_energy_eV_at_250_C": {"r²SCAN+rVV10": 0.94, "rev-vdW-DF2": 0.77, "optB88-vdW": 1.16, "HSE06-D3(BJ)": 1.05, "ωB97M-V": 1.09}, "log10_rate_constant_per_second": {"r²SCAN+rVV10": [7.8, 10.0, 11.4, 12.4], "rev-vdW-DF2": [9.8, 11.6, 12.8, "at once"], "optB88-vdW": [5.1, 7.8, 9.6, 10.9], "HSE06-D3(BJ)": [6.5, 8.9, 10.5, 11.7], "ωB97M-V": [5.9, 8.5, 10.1, 11.3], "spread": [4.7, 3.8, 3.2, null]}}, "log10_share_of_sites_taken_if_it_did_not_react": {"r²SCAN+rVV10": [-3.7, -5.9, -7.4, -8.4], "rev-vdW-DF2": [-5.7, -7.6, -8.8, -9.6], "optB88-vdW": [-1.1, -3.7, -5.6, -6.9], "HSE06-D3(BJ)": [-2.4, -4.9, -6.5, -7.7], "ωB97M-V": [-1.8, -4.4, -6.1, -7.3], "spread": [4.6, 3.9, 3.2, 2.7]}}, "reactions": [{"equation": "N–H* + Ta(NMe₂)₅ → N–Ta(NMe₂)₄* + HNMe₂", "vibrations": "calculated", "over_its_transition_state_from_the_bound_molecule": {"log10_prefactor_per_second_at_250_C": 11.7, "arrhenius_activation_energy_eV_at_250_C": {"r²SCAN+rVV10": 0.57, "rev-vdW-DF2": 0.57, "optB88-vdW": 0.57, "HSE06-D3(BJ)": 0.56, "ωB97M-V": 0.63}, "log10_rate_constant_per_second": {"r²SCAN+rVV10": [4.9, 6.2, 7.1, 7.7], "rev-vdW-DF2": [4.9, 6.2, 7.1, 7.7], "optB88-vdW": [4.9, 6.2, 7.0, 7.7], "HSE06-D3(BJ)": [5.0, 6.3, 7.2, 7.8], "ωB97M-V": [4.1, 5.6, 6.5, 7.3], "spread": [0.9, 0.7, 0.7, 0.5]}}, "log10_reverse_rate_constant_per_second": {"r²SCAN+rVV10": [6.2, 7.6, 8.6, 9.3], "rev-vdW-DF2": [6.9, 8.2, 9.1, 9.7], "optB88-vdW": [6.3, 7.7, 8.7, 9.4], "HSE06-D3(BJ)": [5.7, 7.2, 8.2, 9.0], "ωB97M-V": [4.0, 5.8, 7.1, 8.0], "spread": [2.9, 2.4, 2.0, 1.7]}, "desorption_of_its_by_product": {"log10_rate_constant_per_second": {"r²SCAN+rVV10": [12.2, "at once", "at once", "at once"], "rev-vdW-DF2": ["at once", "at once", "at once", "at once"], "optB88-vdW": [11.6, 12.9, "at once", "at once"], "HSE06-D3(BJ)": ["at once", "at once", "at once", "at once"], "ωB97M-V": [11.4, 12.7, "at once", "at once"]}}, "log10_chance_that_a_colliding_molecule_reacts_before_it_leaves": {"r²SCAN+rVV10": [-2.9, -3.8, -4.3, -4.7], "rev-vdW-DF2": [-5.0, -5.4, -5.7, -5.9], "optB88-vdW": [-0.5, -1.7, -2.5, -3.2], "HSE06-D3(BJ)": [-1.5, -2.6, -3.4, -3.9], "ωB97M-V": [-1.8, -2.9, -3.6, -4.1], "spread": [4.5, 3.7, 3.2, 2.7]}, "log10_rate_per_site_per_second": {"r²SCAN+rVV10": [1.2, 0.3, -0.3, -0.7], "rev-vdW-DF2": [-0.9, -1.4, -1.7, -1.9], "optB88-vdW": [3.6, 2.4, 1.5, 0.8], "HSE06-D3(BJ)": [2.6, 1.4, 0.6, 0.1], "ωB97M-V": [2.3, 1.2, 0.4, -0.1], "spread": [4.5, 3.8, 3.2, 2.7]}}]}, "run_times": ["placing of the adsorbate's starts, by geometry alone: 11 s on 4 vCPUs (Intel Xeon).", "relaxations with a learned potential, and not DFT, 2 runs (151 atoms): 2 to 45 s each on one shared H100.", "anneals by molecular dynamics, and relaxations with a learned potential, and not DFT, 2 runs (141 to 151 atoms): 50 s each on one shared H100.", "search for poses with the learned potential PET-MAD-S 1.6.0 and D3 (151 atoms): 4,944 s on 16 vCPUs (AMD EPYC).", "r²SCAN+rVV10 relaxation, with the learned potential PET-MAD choosing the steps, 12 runs (105 to 151 atoms): 31 to 519 s each on 16 vCPUs (AMD EPYC, Intel Xeon).", "r²SCAN+rVV10 single point, with a search for lower electronic states, 9 runs (105 to 151 atoms): 36 to 243 s each on 16 vCPUs (AMD EPYC, Intel Xeon).", "r²SCAN+rVV10 relaxation of a molecule in the DFT code, with the learned potential PET-MAD choosing the steps (46 atoms): 90 s on 16 vCPUs (AMD EPYC).", "r²SCAN+rVV10 single point of a molecule in the DFT code, with a search for lower electronic states (46 atoms): 39 s on 16 vCPUs (AMD EPYC).", "search for the step's paths with the learned potential PET-MAD and D3(BJ) (151 atoms): 4,679 s on 32 vCPUs (Intel Xeon).", "first guesses at the step's saddles with the learned potential PET-MAD and D3(BJ) (151 atoms): 741 s on 16 vCPUs (AMD EPYC).", "searches for saddles and their ends with a learned potential, and not DFT, 3 runs (151 atoms): 41 to 63 s each on one shared H100.", "turning groups about their bonds, with no energies: 4 s on 4 vCPUs (AMD EPYC).", "checks of the proposed structures with the learned potential PET-MAD and D3(BJ) (151 atoms): 237 s on 8 vCPUs (Intel Xeon).", "r²SCAN+rVV10 search for saddles and their ends in the DFT code, with the learned potential PET-MAD choosing the steps (151 atoms): 706 s on 32 vCPUs (AMD EPYC).", "r²SCAN+rVV10 relaxation of a molecule in the DFT code, with the learned potential PET-MAD choosing the steps (10 atoms): 48 s on 8 vCPUs (Intel Xeon).", "r²SCAN+rVV10 single point of a molecule in the DFT code, with a search for lower electronic states (10 atoms): 18 s on 8 vCPUs (AMD EPYC).", "rev-vdW-DF2 single point, with a search for lower electronic states, 3 runs (105 to 151 atoms): 25 to 100 s each on 16 vCPUs (AMD EPYC, Intel Xeon).", "optB88-vdW single point, with a search for lower electronic states, 3 runs (105 to 151 atoms): 31 to 69 s each on 16 vCPUs (AMD EPYC, Intel Xeon).", "HSE06-D3(BJ) single point, with a search for lower electronic states, 2 runs (141 to 151 atoms): 143 to 394 s each on 16 vCPUs (AMD EPYC, Intel Xeon).", "ωB97M-V single point, with a search for lower electronic states, 2 runs (141 to 151 atoms): 520 to 2,166 s each on 16 vCPUs (AMD EPYC, Intel Xeon).", "rev-vdW-DF2 single point of a molecule in the DFT code, with a search for lower electronic states (46 atoms): 35 s on 16 vCPUs (Intel Xeon).", "optB88-vdW single point of a molecule in the DFT code, with a search for lower electronic states (46 atoms): 66 s on 16 vCPUs (Intel Xeon).", "HSE06-D3(BJ) single point of a molecule in the DFT code, with a search for lower electronic states (46 atoms): 80 s on 16 vCPUs (AMD EPYC).", "ωB97M-V single point of a molecule in the DFT code, with a search for lower electronic states (46 atoms): 344 s on 16 vCPUs (Intel Xeon).", "rev-vdW-DF2 single point of a molecule in the DFT code, with a search for lower electronic states (10 atoms): 55 s on 8 vCPUs (Intel Xeon).", "optB88-vdW single point of a molecule in the DFT code, with a search for lower electronic states (10 atoms): 24 s on 8 vCPUs (Intel Xeon).", "HSE06-D3(BJ) single point of a molecule in the DFT code, with a search for lower electronic states (10 atoms): 25 s on 8 vCPUs (Intel Xeon).", "ωB97M-V single point of a molecule in the DFT code, with a search for lower electronic states (10 atoms): 72 s on 8 vCPUs (Intel Xeon).", "HSE06-D3(BJ) single point, with a search for lower electronic states (105 atoms): 18 s on one H200.", "ωB97M-V single point, with a search for lower electronic states (105 atoms): 30 s on one H100.", "rev-vdW-DF2 single points on 4 structures in the DFT code, with a search for lower electronic states (151 atoms): 177 s on 16 vCPUs (AMD EPYC).", "optB88-vdW single points on 4 structures in the DFT code, with a search for lower electronic states (151 atoms): 425 s on 16 vCPUs (Intel Xeon).", "HSE06-D3(BJ) single points on 4 structures in the DFT code, with a search for lower electronic states (151 atoms): 962 s on 16 vCPUs (Intel Xeon).", "ωB97M-V single points on 4 structures in the DFT code, with a search for lower electronic states (151 atoms): 1,709 s on 16 vCPUs (AMD EPYC).", "r²SCAN+rVV10 force constants by finite differences in the DFT code, 28 runs (46 to 151 atoms): 114 to 1,528 s each on 16 vCPUs (AMD EPYC, Intel Xeon).", "r²SCAN+rVV10 force constants by finite differences in the DFT code (10 atoms): 550 s on 8 vCPUs (Intel Xeon)."]}